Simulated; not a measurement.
{"formula": "ScCo4Zn", "space_group": "F-43m", "property": "magnetocrystalline anisotropy and orbital moments", "method": {"name": "r²SCAN with spin–orbit coupling, by second variation with a local stand-in for r²SCAN's exchange–correlation kernel in the spins' response", "program": "dft", "known_error": "We haven't tested its orbital moments against measurements."}, "notes": ["Orbital moments are means over a site's atoms, within atomic spheres, in second variation, and positive where parallel to the atom's spin.", "The finest k-mesh has 512 points, with 55 empty bands and a smearing of 0.1 eV.", "The remaining notes are on the crystal's structure and ground state.", "r²SCAN puts the magnetic metals Cr, Fe and Co too low in energy beside many of their compounds, so one that has been made can seem unstable, most of all where that element is among its competing phases.", "r²SCAN can give a metal moments that are too large, or that the real one lacks, and can choose the wrong order."], "values": {"anisotropy_constant_MJ_per_m3": null, "spin_magnetisation_T": 0.88, "orbital_moments_μB": {"spins along a": {"Sc": -0.012, "Co": 0.079}}}, "structure": {"cell": {"a": 6.762}, "sites": [["Sc", "4a", 0, 0, 0], ["Co", "16e", 0.625, 0.625, 0.625], ["Zn", "4c", 0.25, 0.25, 0.25]], "relaxed_in": "r²SCAN", "starting_structure": "a calculated one from the Open Quantum Materials Database"}, "ground_state": {"method": "r²SCAN", "program": "dft", "energy_above_hull_meV_per_atom": 12, "magnetic_order": "ferromagnetic"}, "notes_on_the_results": {"notes": ["Spin–orbit coupling is added to the collinear state by second variation. In r²SCAN the spin moments within atomic spheres are Sc −0.38, Co 1.76, Zn −0.07 μB.", "The crystal and its order are cubic, so to second order in the coupling no direction is favoured. The fourth-order constant that is left isn't calculated. In a metal it is usually some hundredths of a MJ/m³, but can be much more where an atom has a large orbital moment."]}, "run_times": {"this_property": ["r²SCAN single point with force-theorem magnetic anisotropy (6 atoms, 8×8×8 k-mesh, spin-polarised): 26 s on 4 vCPUs (AMD EPYC)."]}}